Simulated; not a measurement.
{"case": "In in place of Ge or Si at the interface of NiSi₀.₅Ge₀.₅(010) on Si₀.₅Ge₀.₅(001)", "method": "The results below are calculated by density functional theory, and not measured. Each follows the name of its functional. The learned potential PET-MAD relaxed 296 starting structures. From its lowest and displacements of the best, r²SCAN in our DFT code (PAW, 500 eV, Gaussian smearing of 0.1 eV) relaxed 26 to 0.02 eV/Å on a shifted 3×3 k-mesh, and gave the listed sites' values on 5×5. The slab has a dipole correction. Its two ends are held, at the distance that PET-MAD's relaxation or else the clean cell gave, unless r²SCAN's stress across it was over 0.3 GPa and so reset that. HSE06, also in our DFT code, ran on the whole cell at r²SCAN's structures. Its value is its difference from r²SCAN on 3×3, added to r²SCAN's. Taking that on 2×2 instead moves the energies and shifts that are given by up to 0.03 eV. For 5 of HSE06's sites our DFT code warned that a state with a gap or unpaired electrons might lie lower, which wasn't pursued. Band edges are the bulk crystal's in the same functional, placed in the cell by the potential at its atoms. For the lower density, only each region's lowest site, and any undistorted rival of a distorted one, were relaxed again by r²SCAN in a wider cell, with spin where they had it and values on 3×3. The meshes leave a change of under about 0.03 eV between the densities unresolved. A site has spin only where a moment is given. Nothing has spin–orbit coupling.", "check_against_measurements": "This method failed its check against measurements: r²SCAN missed 14 segregation and partition energies at silicides and germanides by 0.46 eV (root mean square), against 0.28 eV for guessing zero, though nearly all of those rest on one study each and about half weren't at equilibrium. Its shifts at the lowest site missed 22 measured changes in the effective barrier, mostly at unknown densities of dopant, by 0.26 eV, against 0.29 eV for guessing no change, and had the right sign for only 11 of the 15 that were 0.1 eV or more. No measurement tested the segregation energy from the semiconductor's interior, which site is lowest, the barriers themselves, or any value in HSE06 or at the lower density.", "numerical_checks": "In 24 cases at contacts, r²SCAN single points in VASP came within 0.08 eV of our DFT code's for one segregation energy each and any shift, and a finer k-mesh moved those by up to 0.04 eV. A longer search found no lower site for that energy but for a form of Se in Si that only a dense sheet can take. A slab thinner by a fifth moved four dopants' energies at one contact by up to 0.07 eV from the semiconductor's interior and 0.13 eV from the metal's.", "limits": "This is one ordered interface at 0 K, with one dopant atom in each cell. It has no steps, dislocations, vacancies, clusters or second phases, which can dominate a real sample, and nothing tests whether so much of the dopant would dissolve.", "interface": "Calculated figures here are r²SCAN's, unless another method is named. NiSi₀.₅Ge₀.₅ (MnP type, with a = 5.21, b = 3.38 and c = 5.72 Å before straining) is laid with its (010) face on Si₀.₅Ge₀.₅(001), and its [1 0 0] direction along the semiconductor's [1 0 0]. The semiconductor has r²SCAN's own lattice, and the contact is strained to fit it, by +6.4% along that direction and −3.0% across it. This orientation was picked because it fits a small cell, and needn't be the one in which a real film grows. The SiGe is an ordered stand-in for the random alloy, in which every atom has two Si and two Ge neighbours. The contact's Si and Ge are ordered too. The Si₀.₅Ge₀.₅ ends in a plane of 2 Ge and 2 Si. The next plane has 2 Si, and the one over it 4 Ni, 2 Si and 2 Ge. At the interface, 2 Si lie off the contact's own sites, and are counted with it. The bonds from the semiconductor to the contact, up to 1.2 times the sum of the covalent radii, are 4 Si–Ni of 2.39 to 2.43 Å, 2 Ge–Si of 2.46 Å, 2 Ge–Ni of 2.46 Å and 2 Si–Si of 2.36 to 2.37 Å. The slab has 29 Å of the semiconductor under 16 Å of the contact. The contact's far face is held on the strained crystal's sites, and is bare. Hydrogen closes every bond of the semiconductor's far face. The learned potential PET-MAD searched over where each crystal ends and how the two lie, with single atoms of Ni and Si added or removed, and r²SCAN relaxed 10 of its lowest structures. The lowest of those was taken. Short anneals with that potential then found no lower arrangement of the same atoms. The search may have missed a lower structure, and kept only abrupt ones, so any mixing or further reaction of the two crystals is left out. The structure wasn't compared with a measured one.", "definitions": "The segregation energy is that of the cell with In on the lowest site found at the interface, less that with it on the lowest found in one side's interior, both in place of Ge or Si. It is negative where the dopant prefers the interface, which reaches from about 3.8 Å under the boundary to 4.1 Å over it. The boundary is the height at which Si₀.₅Ge₀.₅, below, meets NiSi₀.₅Ge₀.₅. The energies in sites count from that lowest site at the interface. Every cell is neutral and has one dopant, so in an interior too the dopants form a sheet. Its carriers can pass to the other side, 1 to 2 nm away, so that reference isn't a bulk crystal's at a set Fermi level. The shift is the doped cell's barrier for electrons less the clean cell's, from the electrostatic potential at the deep atoms of each side, so that it includes any band bending in the first 1 to 2 nm. The barrier for holes changes by as much the other way. A barrier lies between the Fermi level and a band edge of bulk Si₀.₅Ge₀.₅, and is negative where the Fermi level is in that band. In was also tried in place of Ni or as an interstitial, with DFT only where the potential put that near the lowest. Sites that replace different atoms are compared at the chemical potentials that the crystals Si, Ge and Ni₂SiGe set.", "warnings": ["Some of these results are doubtful; see the notes after them."], "dopant_density_in_1e14_per_cm2": 1.62, "segregation_energy_eV": {"from the interior of Si₀.₅Ge₀.₅": {"r2SCAN": -0.98, "HSE06": -1.14}, "from the interior of NiSi₀.₅Ge₀.₅": {"r2SCAN": -0.18, "HSE06": -0.2}}, "electron_barrier_shift_eV": {"r2SCAN": 0.03, "HSE06": 0.05}, "lowest_site_at_the_interface": {"relaxed_in": "r2SCAN", "place": "the third atomic layer of NiSi₀.₅Ge₀.₅", "sort": "in place of Ge", "height_over_the_boundary_A": 3.2, "neighbours": "6 Ni at 2.51 to 2.69 Å, 1 Si at 2.86 Å and 1 Ge at 2.90 Å", "replaces_atom": 101}, "partition_energy_eV": {"inside NiSi₀.₅Ge₀.₅ less inside Si₀.₅Ge₀.₅": {"r2SCAN": -0.8, "HSE06": -0.94}}, "barriers_eV": {"r2SCAN": {"clean": {"for electrons": 0.54, "for holes": 0.06}, "doped": {"for electrons": 0.57, "for holes": 0.03}}, "HSE06": {"clean": {"for electrons": 0.73, "for holes": 0.19}, "doped": {"for electrons": 0.78, "for holes": 0.14}}}, "at_a_lower_density_in_r2SCAN": {"dopant_density_in_1e14_per_cm2": 0.81, "segregation_energy_eV": {"from the interior of Si₀.₅Ge₀.₅": -0.97, "from the interior of NiSi₀.₅Ge₀.₅": -0.15}, "electron_barrier_shift_eV": 0.01, "neighbours_at_the_interface": "6 Ni at 2.50 to 2.67 Å, 1 Si at 2.87 Å and 1 Ge at 2.87 Å"}, "sites": [{"relaxed_in": "r2SCAN", "place": "the interior of Si₀.₅Ge₀.₅", "sort": "in place of Si", "height_over_the_boundary_A": -15.7, "neighbours": "2 Si at 2.53 to 2.54 Å and 2 Ge at 2.56 to 2.57 Å", "replaces_atom": 44, "counts_as_the_interface": false, "energy_eV": {"r2SCAN": 0.98, "HSE06": 1.14}}, {"relaxed_in": "r2SCAN", "place": "the interior of Si₀.₅Ge₀.₅", "sort": "in place of Ge", "height_over_the_boundary_A": -15.7, "neighbours": "2 Si at 2.52 Å and 2 Ge at 2.56 to 2.57 Å", "replaces_atom": 46, "counts_as_the_interface": false, "energy_eV": {"r2SCAN": 1.05}, "raises_the_upper_ends_levels_against_the_lowers_by_eV": {"r2SCAN": -0.11}}, {"relaxed_in": "r2SCAN", "place": "the seventh atomic layer of Si₀.₅Ge₀.₅", "sort": "in place of Si", "height_over_the_boundary_A": -8.7, "neighbours": "2 Si at 2.53 Å and 2 Ge at 2.56 Å", "replaces_atom": 55, "counts_as_the_interface": false, "energy_eV": {"r2SCAN": 0.98}}, {"relaxed_in": "r2SCAN", "place": "the third atomic layer of Si₀.₅Ge₀.₅", "sort": "in place of Ge", "height_over_the_boundary_A": -3.1, "neighbours": "2 Si at 2.52 to 2.54 Å and 2 Ge at 2.58 Å", "replaces_atom": 81, "counts_as_the_interface": true, "energy_eV": {"r2SCAN": 0.79, "HSE06": 0.88}, "electron_barrier_shift_eV": {"r2SCAN": 0.08, "HSE06": 0.19}}, {"relaxed_in": "r2SCAN", "place": "the first atomic layer of Si₀.₅Ge₀.₅", "sort": "in place of Si", "height_over_the_boundary_A": -0.5, "neighbours": "2 Si at 2.56 to 2.64 Å, 2 Ge at 2.61 to 3.09 Å and 2 Ni at 2.62 to 2.72 Å", "replaces_atom": 94, "counts_as_the_interface": true, "energy_eV": {"r2SCAN": 0.3}, "electron_barrier_shift_eV": {"r2SCAN": 0.04}}, {"relaxed_in": "r2SCAN", "place": "the first atomic layer of Si₀.₅Ge₀.₅", "sort": "in place of Ge", "height_over_the_boundary_A": -0.4, "neighbours": "1 Ni at 2.59 Å, 2 Si at 2.60 to 2.69 Å and 1 Ge at 2.60 Å", "replaces_atom": 83, "counts_as_the_interface": true, "energy_eV": {"r2SCAN": 0.09, "HSE06": 0.11}, "electron_barrier_shift_eV": {"r2SCAN": 0.04, "HSE06": 0.07}}, {"relaxed_in": "r2SCAN", "place": "the second atomic layer of NiSi₀.₅Ge₀.₅", "sort": "in place of Ge", "height_over_the_boundary_A": 1.6, "neighbours": "4 Ni at 2.46 to 2.64 Å and 1 Si at 2.53 Å", "replaces_atom": 103, "counts_as_the_interface": true, "energy_eV": {"r2SCAN": 0.5}, "electron_barrier_shift_eV": {"r2SCAN": 0.01}}, {"relaxed_in": "r2SCAN", "place": "the third atomic layer of NiSi₀.₅Ge₀.₅", "sort": "in place of Ge", "height_over_the_boundary_A": 3.2, "neighbours": "6 Ni at 2.51 to 2.69 Å, 1 Si at 2.86 Å and 1 Ge at 2.90 Å", "replaces_atom": 101, "counts_as_the_interface": true, "energy_eV": {"r2SCAN": 0.0, "HSE06": 0.0}, "electron_barrier_shift_eV": {"r2SCAN": 0.03, "HSE06": 0.05}}, {"relaxed_in": "r2SCAN", "place": "the interior of NiSi₀.₅Ge₀.₅", "sort": "in place of Ge", "height_over_the_boundary_A": 8.2, "neighbours": "6 Ni at 2.51 to 2.65 Å and 2 Ge at 2.91 to 2.92 Å", "replaces_atom": 138, "counts_as_the_interface": false, "energy_eV": {"r2SCAN": 0.18, "HSE06": 0.2}}, {"relaxed_in": "r2SCAN", "place": "the interior of NiSi₀.₅Ge₀.₅", "sort": "in place of Ge", "height_over_the_boundary_A": 9.9, "neighbours": "6 Ni at 2.50 to 2.64 Å and 2 Ge at 2.91 to 2.93 Å", "replaces_atom": 136, "counts_as_the_interface": false, "energy_eV": {"r2SCAN": 0.24}}], "change_in_an_electrons_potential_energy": {"about": "In r²SCAN, with the dopant on that lowest site: the median over the other atoms in slices of 4 Å, against the deep atoms of Si₀.₅Ge₀.₅.", "height_over_the_boundary_A": [-29, -25, -22, -19, -14, -10, -6, -2, 2, 6, 10, 14, 16], "eV": [0.0, 0.0, 0.0, 0.0, 0.0, 0.0, 0.01, 0.02, 0.04, 0.01, -0.03, -0.03, -0.04]}, "structures": {"about": "Cartesian positions in Å, both relaxed in r²SCAN. The doped one has the lowest site at the interface, and began from PET-MAD's relaxed structure. Atoms count from 1.", "cell": [[5.5488, 5.5488, 0.0], [-5.5488, 5.5488, 0.0], [0.0, 0.0, 60.2938]], "boundary_z": 37.36, "held_atoms": [1, 2, 3, 5, 17, 18, 19, 21, 33, 34, 35, 36, 37, 38, 39, 40, 147, 148, 149, 150, 151, 152, 153, 154, 171, 172, 173, 174, 175, 176, 177, 178], "clean": ["Si -1.590 3.885 7.855", "Ge 1.138 6.714 7.809", "Si -0.009 8.303 9.163", "Si -1.347 6.919 10.535", "Ge -2.717 5.565 9.111", "Ge -4.166 4.169 10.511", "Si -0.037 11.057 11.913", "Si -1.368 9.674 13.301", "Ge -2.756 8.297 11.906", "Ge 1.344 1.359 13.294", "Si -0.036 2.744 14.689", "Si 4.181 6.907 16.076", "Ge 2.797 5.523 14.682", "Ge 1.349 4.136 16.073", "Si -0.036 5.521 17.464", "Ge -2.752 2.748 17.463", "Si -1.590 9.435 7.854", "Ge 1.139 1.164 7.810", "Si -0.009 2.753 9.164", "Si -1.348 1.370 10.536", "Ge 2.831 5.565 9.110", "Ge 1.383 4.169 10.510", "Si -0.037 5.508 11.912", "Si -1.368 4.126 13.301", "Ge 2.793 8.297 11.907", "Ge 1.344 6.908 13.294", "Si -0.036 8.292 14.689", "Si -1.368 6.907 16.076", "Ge -2.752 5.523 14.682", "Ge 1.349 9.684 16.073", "Si 5.512 5.521 17.464", "Ge -2.752 8.297 17.463", "H -2.657 2.882 7.624", "H -1.137 4.275 6.495", "H 0.102 5.608 7.579", "H 1.543 7.179 6.412", "H -2.655 8.431 7.624", "H -1.137 9.824 6.493", "H -5.445 5.607 7.578", "H 1.546 1.631 6.413", "Si -1.367 4.136 18.853", "Ge 1.347 6.911 18.852", "Si -0.037 8.299 20.242", "Si -1.368 6.912 21.629", "Ge -2.753 5.524 20.241", "Ge 1.348 9.687 21.631", "Si 5.511 5.527 23.019", "Si -1.368 9.689 24.408", "Ge -2.752 8.299 23.020", "Ge 1.347 1.365 24.409", "Si -0.036 2.755 25.797", "Si -1.370 1.367 27.179", "Ge 2.793 5.524 25.797", "Ge 1.348 4.139 27.194", "Si -0.043 5.535 28.571", "Ge -2.749 2.747 28.579", "Si -1.367 9.684 18.853", "Ge 1.347 1.362 18.852", "Si -0.037 2.750 20.242", "Si -1.368 1.363 21.629", "Ge 2.796 5.524 20.241", "Ge 1.348 4.138 21.631", "Si -0.038 5.527 23.019", "Si -1.368 4.140 24.408", "Ge -2.752 2.750 23.020", "Ge 1.347 6.914 24.409", "Si -0.036 8.304 25.797", "Si -1.370 6.916 27.179", "Ge -2.756 5.525 25.797", "Ge 1.348 9.688 27.194", "Si 5.505 5.535 28.571", "Ge -2.749 8.296 28.579", "Si -1.367 4.146 29.961", "Ge 1.342 6.914 29.967", "Si -0.027 8.324 31.353", "Si -1.376 6.922 32.689", "Ge -2.772 5.510 31.353", "Ge 1.355 9.680 32.797", "Si 5.473 5.579 34.106", "Si -1.346 9.719 35.506", "Ge -2.712 8.254 34.162", "Ge 1.330 1.344 35.553", "Ge 2.514 5.207 36.939", "Si -1.367 9.695 29.961", "Ge 1.342 1.365 29.967", "Si -0.027 2.775 31.354", "Si -1.376 1.373 32.690", "Ge 2.777 5.510 31.353", "Ge 1.355 4.131 32.797", "Si -0.076 5.579 34.106", "Si -1.345 4.170 35.506", "Ge -2.712 2.705 34.162", "Ge 1.329 6.893 35.553", "Si 0.126 8.510 36.950", "Ge -3.035 5.207 36.939", "Ni 1.538 3.788 38.689", "Ni -1.284 6.700 40.695", "Ni 1.530 6.017 40.665", "Ni -1.062 8.659 39.070", "Si -2.990 7.413 39.230", "Ge 3.211 4.427 40.534", "Si 0.555 8.156 40.624", "Ge -0.123 5.308 39.091", "Ni 1.555 3.832 42.319", "Ni -1.299 6.717 43.904", "Ni 1.560 6.010 43.958", "Ni -1.167 8.699 42.245", "Si -2.988 7.287 42.316", "Ge 3.292 4.428 43.939", "Si 0.515 8.112 43.940", "Ge -0.180 5.383 42.304", "Ni 1.538 9.337 38.689", "Ni 4.265 6.700 40.695", "Ni -4.019 6.016 40.665", "Ni -1.062 3.110 39.070", "Si 2.559 7.413 39.230", "Ge -2.337 4.427 40.534", "Si 0.555 2.607 40.624", "Ge -0.123 10.857 39.092", "Ni 1.555 9.380 42.319", "Ni 4.250 6.717 43.904", "Ni -3.989 6.010 43.958", "Ni -1.167 3.150 42.245", "Si 2.561 7.287 42.317", "Ge -2.257 4.428 43.939", "Si 0.515 2.564 43.940", "Ge 5.369 5.383 42.304", "Si 0.126 2.961 36.950", "Si -1.284 6.764 37.699", "Si 4.265 6.764 37.699", "Ni 1.523 3.834 45.580", "Ni -1.302 6.710 47.252", "Ni 1.559 6.010 47.202", "Ni -1.153 8.676 45.592", "Si -2.967 7.288 45.583", "Ge 3.282 4.439 47.228", "Si 0.526 8.109 47.226", "Ge -0.205 5.415 45.582", "Ni 1.542 3.829 48.861", "Ni -1.299 6.710 50.478", "Ni 1.558 6.006 50.496", "Ni -1.157 8.685 48.873", "Si -2.993 7.278 48.860", "Ge 3.280 4.440 50.534", "Si 0.532 8.105 50.523", "Ge -0.179 5.393 48.862", "Ni 1.543 3.827 52.151", "Ni -1.289 6.707 53.794", "Ni 1.575 6.005 53.794", "Ni -1.142 8.674 52.151", "Si -2.969 7.275 52.151", "Ge 3.293 4.431 53.794", "Si 0.537 8.106 53.794", "Ge -0.176 5.402 52.151", "Ni 1.523 9.382 45.580", "Ni 4.247 6.710 47.252", "Ni -3.990 6.010 47.202", "Ni -1.153 3.127 45.592", "Si 2.582 7.288 45.583", "Ge -2.267 4.439 47.228", "Si 0.526 2.560 47.226", "Ge 5.344 5.415 45.582", "Ni 1.542 9.377 48.861", "Ni 4.250 6.710 50.478", "Ni -3.991 6.006 50.496", "Ni -1.157 3.136 48.873", "Si 2.555 7.278 48.860", "Ge -2.269 4.440 50.534", "Si 0.532 2.556 50.523", "Ge 5.370 5.393 48.862", "Ni 1.543 9.376 52.151", "Ni 4.260 6.707 53.794", "Ni -3.974 6.005 53.794", "Ni -1.142 3.126 52.151", "Si 2.580 7.275 52.151", "Ge -2.255 4.431 53.794", "Si 0.537 2.557 53.794", "Ge 5.373 5.402 52.151"], "doped": ["Si -1.590 3.885 7.757", "Ge 1.138 6.714 7.711", "Si -0.009 8.303 9.065", "Si -1.346 6.917 10.438", "Ge -2.717 5.565 9.013", "Ge -4.165 4.167 10.413", "Si -0.038 11.051 11.816", "Si -1.368 9.666 13.205", "Ge -2.757 8.291 11.810", "Ge 1.344 1.351 13.198", "Si -0.037 2.733 14.594", "Si 4.181 6.893 15.981", "Ge 2.797 5.512 14.587", "Ge 1.350 4.122 15.978", "Si -0.037 5.505 17.370", "Ge -2.753 2.732 17.369", "Si -1.590 9.435 7.755", "Ge 1.139 1.164 7.711", "Si -0.009 2.753 9.065", "Si -1.346 1.367 10.438", "Ge 2.831 5.565 9.012", "Ge 1.384 4.167 10.413", "Si -0.037 5.503 11.816", "Si -1.368 4.117 13.204", "Ge 2.792 8.291 11.810", "Ge 1.345 6.899 13.198", "Si -0.037 8.281 14.594", "Si -1.368 6.893 15.981", "Ge -2.752 5.512 14.587", "Ge 1.350 9.671 15.978", "Si 5.512 5.505 17.370", "Ge -2.753 8.281 17.369", "H -2.657 2.882 7.526", "H -1.137 4.275 6.397", "H 0.102 5.608 7.481", "H 1.543 7.179 6.313", "H -2.655 8.431 7.525", "H -1.137 9.824 6.395", "H -5.445 5.607 7.480", "H 1.546 1.631 6.315", "Si -1.366 4.116 18.760", "Ge 1.348 6.891 18.759", "Si -0.037 8.277 20.149", "Si -1.367 6.888 21.538", "Ge -2.753 5.502 20.148", "Ge 1.349 9.662 21.539", "Si 5.511 5.499 22.927", "Si -1.367 9.659 24.318", "Ge -2.752 8.272 22.929", "Ge 1.347 1.334 24.318", "Si -0.037 2.722 25.707", "Si -1.369 1.332 27.092", "Ge 2.794 5.492 25.709", "Ge 1.348 4.103 27.103", "Si -0.044 5.497 28.481", "Ge -2.748 2.710 28.494", "Si -1.366 9.665 18.759", "Ge 1.349 1.343 18.759", "Si -0.036 2.728 20.149", "Si -1.367 1.338 21.537", "Ge 2.796 5.502 20.148", "Ge 1.350 4.113 21.539", "Si -0.037 5.499 22.928", "Si -1.367 4.109 24.316", "Ge -2.752 2.723 22.928", "Ge 1.349 6.883 24.318", "Si -0.034 8.271 25.707", "Si -1.368 6.880 27.087", "Ge -2.755 5.491 25.706", "Ge 1.351 9.652 27.104", "Si 5.508 5.497 28.482", "Ge -2.749 8.256 28.486", "Si -1.364 4.107 29.875", "Ge 1.341 6.873 29.879", "Si -0.034 8.278 31.264", "Si -1.374 6.878 32.614", "Ge -2.770 5.466 31.273", "Ge 1.346 9.632 32.705", "Si 5.467 5.532 34.017", "Si -1.335 9.670 35.432", "Ge -2.713 8.207 34.091", "Ge 1.312 1.297 35.471", "Ge 2.528 5.140 36.898", "Si -1.367 9.652 29.867", "Ge 1.349 1.323 29.879", "Si -0.019 2.733 31.262", "Si -1.370 1.328 32.592", "Ge 2.780 5.466 31.260", "Ge 1.365 4.084 32.707", "Si -0.065 5.525 34.019", "Si -1.356 4.111 35.394", "Ge -2.719 2.650 34.056", "Ge 1.364 6.815 35.469", "Si 0.192 8.468 36.828", "Ge -3.016 5.166 36.834", "Ni 1.400 3.728 38.547", "Ni -1.298 6.772 40.663", "Ni 1.378 6.098 40.715", "Ni -0.875 8.597 38.903", "Si -2.945 7.470 39.120", "In 3.185 4.383 40.456", "Si 0.548 8.235 40.617", "Ge -0.145 5.337 39.048", "Ni 1.453 3.852 42.380", "Ni -1.308 6.722 43.954", "Ni 1.561 6.026 43.920", "Ni -1.041 8.676 42.363", "Si -2.954 7.367 42.327", "Ge 3.284 4.438 43.902", "Si 0.553 8.116 43.976", "Ge -0.262 5.416 42.308", "Ni 1.632 9.303 38.595", "Ni 4.387 6.732 40.641", "Ni -3.962 6.106 40.655", "Ni -1.118 3.132 39.026", "Si 2.564 7.371 39.298", "Ge -2.349 4.456 40.508", "Si 0.576 2.689 40.574", "Ge 0.000 10.848 39.048", "Ni 1.586 9.399 42.321", "Ni 4.238 6.719 43.900", "Ni -3.986 6.032 43.935", "Ni -1.180 3.168 42.229", "Si 2.590 7.289 42.273", "Ge -2.261 4.436 43.949", "Si 0.481 2.555 43.953", "Ge 5.403 5.405 42.277", "Si 0.056 2.881 36.855", "Si -1.285 6.737 37.575", "Si 4.235 6.715 37.727", "Ni 1.522 3.841 45.554", "Ni -1.305 6.719 47.241", "Ni 1.558 6.016 47.213", "Ni -1.163 8.696 45.579", "Si -2.984 7.292 45.587", "Ge 3.276 4.446 47.218", "Si 0.519 8.115 47.225", "Ge -0.195 5.416 45.586", "Ni 1.543 3.836 48.866", "Ni -1.298 6.713 50.481", "Ni 1.559 6.010 50.495", "Ni -1.160 8.690 48.866", "Si -2.990 7.288 48.863", "Ge 3.282 4.441 50.534", "Si 0.530 8.109 50.520", "Ge -0.183 5.401 48.861", "Ni 1.543 3.827 52.151", "Ni -1.289 6.707 53.794", "Ni 1.575 6.005 53.794", "Ni -1.142 8.674 52.151", "Si -2.969 7.275 52.151", "Ge 3.293 4.431 53.794", "Si 0.537 8.106 53.794", "Ge -0.176 5.402 52.151", "Ni 1.528 9.397 45.606", "Ni 4.245 6.719 47.251", "Ni -3.993 6.018 47.221", "Ni -1.163 3.132 45.601", "Si 2.574 7.285 45.578", "Ge -2.265 4.449 47.236", "Si 0.529 2.570 47.220", "Ge 5.352 5.431 45.578", "Ni 1.539 9.383 48.860", "Ni 4.250 6.712 50.482", "Ni -3.991 6.009 50.490", "Ni -1.154 3.141 48.874", "Si 2.559 7.285 48.864", "Ge -2.268 4.443 50.533", "Si 0.531 2.559 50.523", "Ge 5.362 5.398 48.861", "Ni 1.543 9.376 52.151", "Ni 4.260 6.707 53.794", "Ni -3.974 6.005 53.794", "Ni -1.142 3.126 52.151", "Si 2.580 7.275 52.151", "Ge -2.255 4.431 53.794", "Si 0.537 2.557 53.794", "Ge 5.373 5.402 52.151"]}, "notes_on_the_results": {"warnings": ["In r²SCAN the Fermi level of the doped cell lies at or past a band edge of Si₀.₅Ge₀.₅. Carriers then limit the shift, which depends on the method's gap and the slab's thickness."]}, "run_times": ["r²SCAN relaxation in our DFT code, 28 runs (178 atoms): 407 to 1,043 s each on 16 vCPUs (AMD EPYC).", "search of the dopant's sites with the learned potential PET-MAD (178 atoms): 655 s on 16 vCPUs (Intel Xeon).", "r²SCAN single point in our DFT code, 26 runs (2 to 178 atoms): 5 to 1,623 s each on 16 vCPUs (AMD EPYC, Intel Xeon).", "r²SCAN single point in our DFT code, 8 runs (178 to 356 atoms): 299 to 805 s each on 32 vCPUs (AMD EPYC).", "HSE06 single point in our DFT code, 6 runs (178 atoms): 413 to 984 s each on 60 vCPUs (AMD EPYC, Intel Xeon).", "HSE06 single point in our DFT code, 2 runs (2 atoms): 6 to 7 s each on 16 vCPUs (AMD EPYC).", "HSE06 single point in our DFT code, 6 runs (178 atoms): 235 to 327 s each on 32 vCPUs (AMD EPYC).", "r²SCAN relaxation in our DFT code, 6 runs (356 atoms): 300 to 746 s each on 32 vCPUs (AMD EPYC).", "r²SCAN band edges of a bulk crystal in our DFT code, 2 runs (4 atoms): 8 to 9 s each on 16 vCPUs (AMD EPYC).", "HSE06 band edges of a bulk crystal in our DFT code (4 atoms): 20 s on 16 vCPUs (AMD EPYC)."]}